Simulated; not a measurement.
{"formula": "Bi3AlO6", "space_group": "Cmc2_1", "property": "spin–orbit splittings at the band edges", "method": {"name": "r²SCAN with spin–orbit coupling", "program": "dft", "known_error": "In our tests on 11 semiconductors with no atom heavier than tellurium, r²SCAN's split-off energies were typically 5% under the measured ones (in Carrier and Wei, arXiv:cond-mat/0403409), while its gaps are usually too narrow, and its spin splittings have had only one test against measurement (Sakano et al., arXiv:1205.3005)."}, "notes": ["The bands, and so the gap, were made self-consistent with spin–orbit coupling, with no atom moved.", "Coordinates of k are in the reciprocal axes of the conventional cell.", "The remaining notes are on the crystal's structure and ground state.", "With spin–orbit coupling a gap in r²SCAN is usually too narrow, so it needn't be nearer the real one than the gap without."], "structure": {"cell": {"a": 9.378, "b": 11.701, "c": 5.452}, "sites": [["Bi", "4a", 0, 0.1037, 0], ["Bi", "8b", 0.1919, 0.385, -0.0128], ["Al", "4a", 0, 0.3031, 0.5457], ["O", "4a", 0, 0.2757, 0.2302], ["O", "4a", 0, 0.4387, 0.6909], ["O", "8b", 0.1574, 0.2461, 0.6876], ["O", "8b", 0.1538, 0.028, 0.2508]], "relaxed_in": "r²SCAN", "starting_structure": "a calculated one from the Alexandria database"}, "values": {"r²SCAN_gap_without_the_coupling_eV": 3.05, "r²SCAN_gap_with_the_coupling_eV": 2.51, "valence_top_at": "near k = (0.02, 1, 0.46)", "conduction_bottom_at": "near k = (0.67, 0, 0.02)", "valence_spin_splitting_meV": 1, "conduction_spin_splitting_meV": 490}, "ground_state": {"method": "r²SCAN", "program": "dft", "energy_above_hull_meV_per_atom": 84, "magnetic_order": "none"}, "notes_on_the_results": {"notes": ["Without the coupling, neither edge is a threefold level that lies clear of the other bands, so no split-off energy is given.", "Spins at the valence edge: the band's two branches lie 1.2 meV apart. The edge lies 0.044 Å⁻¹ from the zone-boundary point k = (0, 1, 0.5), where time reversal makes them meet, and 6.2 meV higher than the band there. That is more than the splitting, so the edge has been moved by something else, and no linear coefficient describes it.", "Spins at the conduction edge: the band's two branches lie 492 meV apart, with their spins along [0 1 0]. The edge is a valley away from the k-points at which time reversal makes them meet, so it has no linear coefficient. Of such points the band comes nearest to the edge at the zone-boundary point k = (0, 1, 0), 110 meV higher, near which its branches part by 2αk, with α of 1.18 eV Å along [1 0 0], 0.43 along [0 1 0], and next to nothing at right angles to both.", "The remaining notes are on the crystal's structure and ground state.", "Without spin–orbit coupling, a wide gap in r²SCAN of an oxide of Bi is typically within about 10% of the measured edge of absorption."]}, "run_times": {"this_property": ["r²SCAN+SOC single point with band energies (20 atoms, 32 k-points, with a search for the band edges over many further k-points): 6.8 min on 16 vCPUs (AMD EPYC)."]}}